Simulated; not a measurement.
{"formula": "Au2Zn", "space_group": "Immm", "property": "band gap", "method": {"name": "HSE06, without phonons or spin–orbit coupling", "program": "dft", "known_error": "In our tests HSE06 closed several narrow gaps, of up to 0.3 eV, and an optical one of 0.75 eV. A zero can also be false where the real crystal has a lower symmetry."}, "values": {"band_gap_eV": 0.0, "band_gap_with_spin_orbit_eV": null}, "structure": {"cell": {"a": 2.996, "b": 3.409, "c": 9.559}, "sites": [["Au", "4i", 0, 0, 0.3465], ["Zn", "2a", 0, 0, 0]], "relaxed_in": "r²SCAN", "starting_structure": "a calculated one from the Alexandria database"}, "ground_state": {"method": "r²SCAN", "program": "dft", "energy_above_hull_meV_per_atom": 6, "band_gap_eV": 0.0, "band_gap_with_spin_orbit_eV": 0.0, "magnetic_order": "none"}, "notes_on_the_results": {"notes": ["HSE06 with spin–orbit coupling wasn't run, since so plain a metal would have no gap with it either."]}, "run_times": {"this_property": ["HSE06 single point with band energies (3 atoms, 384 k-points, bands at 6 k-points): 9 s on 16 vCPUs (AMD EPYC)."]}}